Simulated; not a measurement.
{"formula": "SrCN2", "space_group": "R-3m", "property": "point defect", "of": {"defect": "Nd on Sr's site"}, "method": {"name": "HSE06 supercell at one k-point, with the atoms held where r²SCAN left them after a search in PBEsol, and corrected for its size, with the 4f electrons of Nd held in the core, as many as Nd³⁺ has", "program": "VASP 6.6.1, with our DFT code for the band gap and the permittivities, and pydefect 0.10.1 for the correction", "known_error": "This sort of defect wasn't checked systematically, but donors' levels deeper than 0.1 eV were 0.3 eV from measured ones on average, and anion vacancies' 0.5 eV; any level at which the 4f shell of Nd gains or loses an electron is missing, and so is any charge that needs one."}, "notes": ["Charges from +1 to −1 were calculated, in a supercell of 48 atoms whose images lie 9.7 Å apart. There, at one mean-value k-point, away from Γ, VASP relaxed ten defect structures with PBEsol, and then, with r²SCAN, the best at each charge that the defect held. A relaxation stops, often at its first step in the second functional, once it is predicted to gain under 4 meV more in the first or 8 meV in the second, and that gain is counted. One that runs out of steps may have up to 50 meV left. The size correction (after Kumagai and Oba) uses a static permittivity of 6.2 to 9.5 by axis.", "The 4f electrons of Nd are held in the core, so any band edge, level or trapping that they would bring is left out.", "This Nd has its usual valence at a charge of +1, so at −1 the last electrons may be trapped on the host's atoms beside it. Only the nearest neighbours are listed, so longer bonds may be left out.", "The remaining notes are on the crystal's structure and ground state.", "The gap in r²SCAN is typically 20 to 30% too narrow, by our tests."], "caution": "Some of these results are doubtful; see the notes after them.", "values": {"host_band_gap_eV": 4.38, "stable_charges": null, "transition_levels": [{"charges": "+1/-1", "above_valence_band_eV": null, "below_conduction_band_eV": null}]}, "structure": {"cell": {"a": 3.973, "c": 15.095}, "sites": [["Sr", "3a", 0, 0, 0], ["C", "3b", 0, 0, 0.5], ["N", "6c", 0, 0, 0.4185]], "relaxed_in": "r²SCAN", "starting_structure": "a measured one from the Crystallography Open Database"}, "ground_state": {"method": "r²SCAN", "program": "our DFT code", "energy_above_hull_meV_per_atom": 0, "magnetic_order": "none"}, "notes_on_the_results": {"notes": ["VASP then ran HSE06 on three of the defect's structures and on the perfect cell, with the atoms held. Those are the states that were stable in r²SCAN or might become so, and the hybrid hasn't tested any other charge. The valence-band top is the perfect cell's highest level, moved by r²SCAN's step from its k-point to the true top, and the gap of 4.4 eV is HSE06's by our DFT code.", "As the Fermi level rises through the gap, the defect's charge seems to go from +1 to −1. (+1/−1) isn't settled: at a charge of 0, the study in r²SCAN, with self-interaction taken out, traps its electron, and the hybrid binds it less than that study does, and by under 0.6 eV if at all, on a structure from that study. Whatever that state's energy, the charges +1 and −1 cross 4.09 eV above the valence-band top and 0.29 eV below the conduction-band bottom, so the donor level is at least that deep. The charge of −1 may not be stable at all, since the state at a charge of 0 may lie lower.", "Counting from the valence-band top, the study from r²SCAN's energies, in the same gap, has (+1/0) at 3.35 eV. That study's energy at a charge of 0 isn't plain r²SCAN's, whose self-interaction tends to spread a carrier. The trapped electron's energy is taken from its orbital, as calculated in the same structure without that carrier. Not all of that study's levels are settled.", "At a charge of +1, it has 6 N at 2.49 Å, where Sr had 6 N at 2.63 Å. At a charge of −1, it has 6 N at 2.36 to 2.83 Å and 1 C at 2.59 Å, where Sr had 6 N at 2.63 Å, and lies 0.4 Å off the site.", "With self-interaction taken out, the study in r²SCAN traps an electron 1.03 eV from the conduction-band bottom, at a charge of 0. Methods can differ by half an eV or more on such a carrier, even on one structure.", "These further numbers aren't settled. A state at a charge of 0 isn't counted, since a carrier is bound less than in r²SCAN with its self-interaction taken out. If it is counted, then by HSE06's own states, at +1, 0 and −1, the metastable (+1/0) lies 0.09 eV below the conduction-band bottom.", "No starting structure put a second electron into the first one's distortion, so a state with two may lie lower than any here, which would deepen its level or add one.", "HSE06 often makes so wide a gap too narrow, by a few tenths of an eV or, in the widest, by over 2 eV, so levels may lie further from one edge or both than is given, and one just inside the true gap may be missed.", "Another form of this crystal is 1 meV per atom lower, so this one may be unstable to a distortion that this supercell can't hold."]}, "run_times": {"this_property": ["Our DFT code, r²SCAN single point (4 atoms, 196 k-points): 4 s on 4 vCPUs (AMD EPYC).", "Our DFT code, HSE06 single point with band energies (4 atoms, 108 k-points, bands at 2 k-points): 7 s on 16 vCPUs (AMD EPYC).", "Our DFT code, r²SCAN single point with band energies (4 atoms, 320 k-points, bands at 4 k-points): 6 s on 4 vCPUs (AMD EPYC).", "Our DFT code, r²SCAN DFPT Γ-point phonons, permittivity and Born charges with their ground state (4 atoms, 196 k-points, further k-points of its own for the field's response): 16 s on 4 vCPUs (AMD EPYC).", "pydefect, finite-size charge corrections, 16 runs: 2 to 5 s each on 4 vCPUs, summing to 50 s.", "Its runs, timed or not, include those on the perfect crystal, and the semilocal search for the defect's structures."]}}